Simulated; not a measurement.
{"molecule": "Ir(OMe)2", "what": "How dimethoxoiridium ionises, takes up an electron and breaks into ions, in the gas", "formula": "C2H6IrO2", "ligands": {"OMe": "methoxo"}, "about": "Each species is calculated as one molecule in vacuum, in its lowest form found. Molecules are chosen to fill series, and some have never been made.", "series": ["The ions of M(OMe)2, in the gas", "The ions of IrX2, in the gas", "The ions of Ir(OMe)ₙ, in the gas", "Ions by the loss of OMe from M(OMe)2, in the gas", "Ions by the loss of X from IrX2, in the gas", "Ions by the loss of OMe from Ir(OMe)ₙ, in the gas"], "method": {"program": "PySCF 2.15.1, with density fitting. Our own code converges most of its orbitals, by direct minimisation, moves the atoms, and does some of its sums in a faster order.", "structures": "Relaxed in ωB97X-D3(BJ) and def2-TZVP (def2-SVP on C and H past 12 atoms), with core potentials beyond Kr, and with diffuse s and p functions for an anion. Differences of its forces gave the harmonic vibrations. Hirshfeld's charges and spins rest on spherical, spin-restricted Hartree–Fock atoms in their ground configurations, with fractional fillings.", "search": "A neutral's shapes, conformers and spins were searched with the learned potential OrbMol-v2, and then with DFT. Each ion was relaxed in its likely spins, first in def2-SVP, from the neutral's structure, from forms that the potential proposed and, with up to 8 atoms, from stretched and bent ones. It's the lowest form that any start reached, even if its bonds changed. Other isomers weren't searched for, and may lie lower.", "energies": "Differences of single points on those structures, with all electrons and scalar relativity (X2C), in x2c-TZVPPall with diffuse s, p and d functions (on H, x2c-TZVPall with a diffuse s). Each electronic state is the lowest found in ωB97X-D3(BJ), and the other methods start from it. Open shells are unrestricted, and so is a singlet where that was found to lower it. The main method is ωB97M-V, whose VV10 term is added after convergence, and B2GP-PLYP is a double hybrid. Each species has the spin that is lowest in ωB97M-V, unless all three other functionals put another lower. PBE0, and r²SCAN more so, tend to spread a hole or an extra electron too widely, which makes such ions too stable. An anion counts only if it holds its electron, in ωB97M-V and at its own structure, since the energy of one that doesn't depends on the basis.", "CCSD(T)": "On BHandHLYP's determinant of the same state, in x2c-QZVPPall with diffuse s to f functions (on H, x2c-TZVPPall with diffuse s and p). The empty orbitals are cut to the natural ones with fillings over about 10⁻⁴, and MP2 adds the rest. The valence is correlated, with the outer core of groups 1 to 12 and the filled d shell of groups 13 and 14. It isn't extrapolated to a complete basis.", "shared_terms": "Every method's value includes the same spin–orbit shift, from two-component X2C with Boettger's screening, in a split-valence basis, with 30% exact and 70% non-collinear Slater exchange, whose spin part is scaled where a transition metal's spin would otherwise change. In tests that scaling itself lowered a state by up to 0.14 eV (2% of an ionisation energy), and which states had it isn't recorded. The shift can also miss much of a degenerate level's lowering, which matters most in small radicals of heavy metals. Adiabatic values and thresholds are for 0 K, with the same unscaled zero-point energies. Vertical ones have none. An affinity is positive where the anion lies below the neutral.", "neutrals_whose_search_was_refined_in_PBE0-D3(BJ)_in_dft": ["OCH3"]}, "checks_against_measurements": ["On 24 measured vertical ionisation energies of transition metals' compounds (d⁰ and d¹⁰ halides and oxides, metallocenes and two carbonyls), ωB97M-V is off by a mean of 0.22 eV (2.3%), which passes the limit of 5% that was set beforehand, as do its trends. It had no case like this one, so this counts as unchecked.", "On 23 measured adiabatic ionisation energies of transition metals' compounds (small oxides, carbonyls, Cp compounds and three monofluorides), ωB97M-V is off by a mean of 0.22 eV (2.9%), which passes the limit of 5% that was set beforehand, as do its trends. It had no case like this one, so this counts as unchecked.", "On 36 measured adiabatic electron affinities of transition metals' compounds (mostly oxides and carbonyls, with only two halides), ωB97M-V is off by a mean of 0.20 eV (9.8%), which passes the limit of 12% that was set beforehand, as do its trends. It had no case like this one, so this counts as unchecked.", "On 14 measured vertical detachment energies (two thirds of them of metal halides' closed-shell anions), ωB97M-V is off by a mean of 0.13 eV (2.7%), but that is too few to judge. It gave no value for 1 more. Its mean signed error is -2.0%, and its largest is 0.22 eV. Its differences between related molecules are 17% off, and 5 of the 5 that are clearly not zero have the right sign. The other methods' mean errors are PBE0-D3(BJ) 11.1% on 14, r²SCAN-D4 15.0% on 14, B2GP-PLYP-D3(BJ) 5.4% on 14, CCSD(T) 1.2% on 14.", "On 16 measured thresholds of dissociative ionisation (of halomethanes, three hydrides and three carbonyls), ωB97M-V is off by a mean of 0.25 eV (2.1%), which passes the limit of 3% that was set beforehand, as do its trends. It had no case like this one, so this counts as unchecked.", "Vertical affinities and the other thresholds have no check of their own."], "check_of_the_search": "120 of these molecules, of up to 25 atoms, were drawn at random and calculated again from other starts, with twice the search. Of 63 main-group ones, 59 kept their ionisation energies and adiabatic affinity within 0.05 eV (about 0.5% of an ionisation energy), and in 1 a value changed by over 0.2 eV or only one search found the ion. Of 57 with a transition metal, 54 kept their ionisation energies and adiabatic affinity within 0.05 eV (about 0.5% of an ionisation energy), and in none a value changed by over 0.2 eV or only one search found the ion.", "check_in_a_second_code": "Psi4 1.11 repeated ωB97M-V's single points for 56 small molecules drawn at random, from its own first guess and with no search for the electronic state. Of 99 adiabatic ionisation energies and affinities, 88 agree within 0.02 eV (about 0.2% of an ionisation energy, or 1% of an affinity), and 9 differ by over 0.1 eV. In 8 of those Psi4's total energies are the higher, as they would be if it stopped in a higher state. The median difference is 0.3 meV. ", "doubts": ["Some of these results are doubtful; see the notes after them."], "ionisation": {"vertical_ionisation_energy": {"eV": {"ωB97M-V": 8.14, "PBE0-D3(BJ)": 8.0, "r²SCAN-D4": 7.93, "B2GP-PLYP-D3(BJ)": 8.04, "CCSD(T)": 8.2}, "agreement": "They agree on its sign, and span 0.27 eV (3% of ωB97M-V's).", "of_which_eV": {"spin–orbit": -0.02}}, "adiabatic_ionisation_energy": {"eV": {"ωB97M-V": 7.47, "PBE0-D3(BJ)": 7.36, "r²SCAN-D4": 7.24, "B2GP-PLYP-D3(BJ)": 7.13, "CCSD(T)": 7.28}, "agreement": "They agree on its sign, and span 0.34 eV (5% of ωB97M-V's).", "of_which_eV": {"zero-point": 0.03, "spin–orbit": 0.03}}, "the_ion's_relaxation_from_the_neutral's_structure_in_ωB97M-V_eV": -0.75, "the_orbital_that_is_emptied_in_ωB97M-V": {"percent_on": {"Ir 6s": 49, "Ir 5d": 43, "O 2p": 6}, "rms_radius_Å": 1.5, "without_that_electron_it_is_a": "triplet"}}, "attachment": {"vertical_electron_affinity": {"eV": {"ωB97M-V": 1.11, "PBE0-D3(BJ)": 1.1, "r²SCAN-D4": 0.98, "B2GP-PLYP-D3(BJ)": 1.07, "CCSD(T)": 1.07}, "agreement": "They agree on its sign, and span 0.13 eV (12% of ωB97M-V's).", "of_which_eV": {"spin–orbit": -0.21}}, "adiabatic_electron_affinity": {"eV": {"ωB97M-V": 1.77, "PBE0-D3(BJ)": 1.66, "r²SCAN-D4": 1.57, "B2GP-PLYP-D3(BJ)": 1.62, "CCSD(T)": 1.71}, "agreement": "They agree on its sign, and span 0.20 eV (11% of ωB97M-V's).", "of_which_eV": {"zero-point": 0.06, "spin–orbit": -0.12}}, "anion's_vertical_detachment_energy": {"eV": {"ωB97M-V": 2.02, "PBE0-D3(BJ)": 1.97, "r²SCAN-D4": 1.89, "B2GP-PLYP-D3(BJ)": 2.09, "CCSD(T)": 2.15}, "agreement": "They agree on its sign, and span 0.26 eV (13% of ωB97M-V's).", "of_which_eV": {"spin–orbit": -0.16}}, "the_ion's_relaxation_from_the_neutral's_structure_in_ωB97M-V_eV": -0.51, "the_extra_electron's_orbital_in_the_relaxed_anion_in_ωB97M-V": {"percent_on": {"Ir 5d": 99}, "rms_radius_Å": 1.1, "without_that_electron_it_is_a": "quartet"}}, "breaking": {"a_threshold_is": "The least energy that an electron has to bring, for two parts at rest in their lowest forms. An ion can appear later than that, since no barrier or rate of breaking is calculated, and attachment happens only at the molecule's resonances, which aren't calculated either. A negative threshold means that the step gives out energy. To break a bond into neutrals or an ion pair, an electron usually has to excite the molecule first, which can take several eV more than the energy given. Only the breaks that are listed were calculated, and another, such as one within a ligand or the loss of H2 or HX, may need less.", "breaks": [{"parts": [{"species": "Ir(OMe)", "name": "methoxoiridium", "spins": {"Ir(OMe)": "triplet", "Ir(OMe)⁺": "quartet", "Ir(OMe)⁻": "doublet"}, "in_ωB97M-V_eV": {"adiabatic ionisation energy": 8.25, "adiabatic electron affinity": 1.28}}, {"species": "OCH3", "name": "methoxy radical", "spins": {"OCH3": "doublet", "OCH3⁺": "singlet", "OCH3⁻": "singlet"}, "in_ωB97M-V_eV": {"adiabatic ionisation energy, to OCH3⁺ (rearranged)": 7.17, "adiabatic electron affinity": 1.46}, "notes": ["OCH3⁺ has 1 stretched or broken C–H bond (1.89 Å) and 1 new O–H contact at a bonding distance (0.98 Å).", "In the search's def2-SVP, the lowest form with the neutral's bonds is a triplet 3.5 eV higher, which may not be a minimum."]}], "thresholds": [{"bond dissociation energy at 0 K": "Ir(OMe)2 → Ir(OMe) + OCH3", "eV": {"ωB97M-V": 3.46, "PBE0-D3(BJ)": 3.49, "r²SCAN-D4": 3.61, "B2GP-PLYP-D3(BJ)": 3.72, "CCSD(T)": 3.73}, "agreement": "They agree on its sign, and span 0.27 eV (8% of ωB97M-V's).", "of_which_eV": {"zero-point": -0.16, "spin–orbit": -0.18}}, {"dissociative ionisation": "e⁻ + Ir(OMe)2 → Ir(OMe)⁺ + OCH3 + 2 e⁻", "eV": {"ωB97M-V": 11.71, "PBE0-D3(BJ)": 11.65, "r²SCAN-D4": 11.83, "B2GP-PLYP-D3(BJ)": 11.97, "CCSD(T)": 12.07}, "agreement": "They agree on its sign, and span 0.42 eV (4% of ωB97M-V's).", "of_which_eV": {"zero-point": -0.16, "spin–orbit": -0.09}, "dissociation_energy_of_Ir(OMe)2⁺_into_these_in_ωB97M-V_eV": 4.25}, {"dissociative ionisation": "e⁻ + Ir(OMe)2 → Ir(OMe) + OCH3⁺ (rearranged) + 2 e⁻", "eV": {"ωB97M-V": 10.63, "PBE0-D3(BJ)": 10.85, "r²SCAN-D4": 11.05, "B2GP-PLYP-D3(BJ)": 10.9, "CCSD(T)": 10.88}, "agreement": "They agree on its sign, and span 0.42 eV (4% of ωB97M-V's).", "of_which_eV": {"zero-point": -0.05, "spin–orbit": -0.18}, "dissociation_energy_of_Ir(OMe)2⁺_into_these_in_ωB97M-V_eV": 3.17}, {"dissociative attachment": "e⁻ + Ir(OMe)2 → Ir(OMe)⁻ + OCH3", "eV": {"ωB97M-V": 2.18, "PBE0-D3(BJ)": 2.19, "r²SCAN-D4": 2.33, "B2GP-PLYP-D3(BJ)": 2.46, "CCSD(T)": 2.29}, "agreement": "They agree on its sign, and span 0.28 eV (13% of ωB97M-V's).", "of_which_eV": {"zero-point": -0.18, "spin–orbit": -0.14}, "dissociation_energy_of_Ir(OMe)2⁻_into_these_in_ωB97M-V_eV": 3.95}, {"dissociative attachment": "e⁻ + Ir(OMe)2 → Ir(OMe) + OCH3⁻", "eV": {"ωB97M-V": 2.0, "PBE0-D3(BJ)": 2.11, "r²SCAN-D4": 2.22, "B2GP-PLYP-D3(BJ)": 2.22, "CCSD(T)": 2.19}, "agreement": "They agree on its sign, and span 0.22 eV (11% of ωB97M-V's).", "of_which_eV": {"zero-point": -0.19, "spin–orbit": -0.18}, "dissociation_energy_of_Ir(OMe)2⁻_into_these_in_ωB97M-V_eV": 3.77}, {"ion pair": "e⁻ + Ir(OMe)2 → Ir(OMe)⁻ + OCH3⁺ (rearranged) + e⁻", "eV": {"ωB97M-V": 9.35, "PBE0-D3(BJ)": 9.56, "r²SCAN-D4": 9.77, "B2GP-PLYP-D3(BJ)": 9.64, "CCSD(T)": 9.43}, "agreement": "They agree on its sign, and span 0.42 eV (4% of ωB97M-V's).", "of_which_eV": {"zero-point": -0.07, "spin–orbit": -0.14}}]}], "notes": ["In ωB97M-V the lowest dissociative ionisation here is e⁻ + Ir(OMe)2 → Ir(OMe) + OCH3⁺ (rearranged) + 2 e⁻, at 10.63 eV. It's the lowest in the other methods too.", "Of the thresholds given, the lowest whose ion keeps its own bonds is e⁻ + Ir(OMe)2 → Ir(OMe)⁺ + OCH3 + 2 e⁻, at 11.71 eV.", "In ωB97M-V the lowest dissociative attachment here is e⁻ + Ir(OMe)2 → Ir(OMe) + OCH3⁻, at 2.00 eV. It's the lowest in the other methods too."]}, "structures": [{"species": "Ir(OMe)2", "spin": "doublet", "⟨S²⟩_in_ωB97M-V": 0.75, "spins_relaxed": ["doublet", "quartet"], "electronic_energies_of_other_low_spins_over_this_one_eV": {"quartet": {"ωB97M-V": 0.13, "PBE0-D3(BJ)": 0.18, "r²SCAN-D4": 0.21, "B2GP-PLYP-D3(BJ)": 0.3}}, "starts_relaxed": {"by the learned potential": 66, "by DFT": 2}, "in_ωB97X-D3(BJ)": {"parts": [{"part": "Ir", "count": 1, "Hirshfeld_charge_e": 0.1, "Hirshfeld_spin": 0.75}, {"part": "OMe", "count": 2, "distances_Å": {"Ir–O": 1.8}, "Hirshfeld_charge_e": -0.05, "Hirshfeld_spin": 0.13}], "angles_degrees": {"O–Ir–O": [178]}, "zero_point_energy_eV": 2.278, "atoms_Å": "Ir 0.000 0.000 0.000; C 1.439 -1.907 -1.845; O 1.264 -1.045 -0.741; H 0.527 -1.978 -2.440; H 2.254 -1.517 -2.460; H 1.716 -2.895 -1.469; C -2.653 1.374 0.426; O -1.313 1.021 0.689; H -3.266 1.055 1.272; H -2.709 2.462 0.334; H -3.013 0.904 -0.491"}}, {"species": "Ir(OMe)2⁺", "spin": "singlet", "spins_relaxed": ["singlet", "triplet", "quintet"], "starts_relaxed": {"by the learned potential": 64, "by DFT": 6}, "in_ωB97X-D3(BJ)": {"parts": [{"part": "Ir", "count": 1, "Hirshfeld_charge_e": 0.46}, {"part": "OMe", "count": 2, "distances_Å": {"Ir–O": 1.709}, "Hirshfeld_charge_e": 0.27}], "angles_degrees": {"O–Ir–O": [179]}, "zero_point_energy_eV": 2.313, "atoms_Å": "Ir 0.000 0.000 0.000; C -1.322 2.761 0.719; O -0.714 1.500 0.400; H -0.932 3.492 0.011; H -1.040 3.001 1.744; H -2.399 2.631 0.615; C 1.277 -2.760 -0.799; O 0.704 -1.500 -0.419; H 1.789 -3.155 0.078; H 1.969 -2.563 -1.616; H 0.455 -3.403 -1.111"}}, {"species": "Ir(OMe)2⁻", "spin": "triplet", "⟨S²⟩_in_ωB97M-V": 2.01, "spins_relaxed": ["singlet", "triplet", "quintet"], "electronic_energies_of_other_low_spins_over_this_one_eV": {"singlet": {"ωB97M-V": 0.23, "PBE0-D3(BJ)": 0.2, "r²SCAN-D4": 0.17, "B2GP-PLYP-D3(BJ)": 0.23, "note": "This is a mixture of spins (⟨S²⟩ is 0.86 in ωB97M-V), so the pure singlet's gap may differ much. It's probably about twice as large."}}, "starts_relaxed": {"by the learned potential": 44, "by DFT": 6}, "in_ωB97X-D3(BJ)": {"parts": [{"part": "Ir", "count": 1, "Hirshfeld_charge_e": -0.2, "Hirshfeld_spin": 1.67}, {"part": "OMe", "count": 2, "distances_Å": {"Ir–O": 1.931}, "Hirshfeld_charge_e": -0.4, "Hirshfeld_spin": 0.17}], "angles_degrees": {"O–Ir–O": [180]}, "zero_point_energy_eV": 2.214, "atoms_Å": "Ir 0.000 0.000 0.000; C 2.112 -1.708 -1.147; O 1.070 -1.590 -0.236; H 1.785 -1.539 -2.186; H 2.929 -0.996 -0.946; H 2.539 -2.726 -1.095; C -2.131 1.699 1.126; O -1.069 1.591 0.237; H -1.827 1.521 2.170; H -2.558 2.716 1.074; H -2.942 0.987 0.901"}}], "notes_on_the_results": {"doubts": ["ωB97M-V is 0.36 eV from CCSD(T) for e⁻ + Ir(OMe)2 → Ir(OMe)⁺ + OCH3 + 2 e⁻, so the main value is unsure.", "The quartet of Ir(OMe)2 lies too close to its doublet to be sure of its spin.", "The methods disagree on the spin of Ir(OMe)⁻: the quartet is lower in r²SCAN-D4 and B2GP-PLYP-D3(BJ), by up to 0.05 eV. The relaxed Ir(OMe)⁻ is taken as the doublet in every method.", "In the reference determinant of B2GP-PLYP-D3(BJ), Ir(OMe)⁻ is a mixture of spins (⟨S²⟩ is 1.08, against 0.75 for a pure doublet), which makes B2GP-PLYP-D3(BJ) less sure."]}, "run_times": ["search over shapes, conformers and spins, with the learned potential OrbMol-v2, 2 runs (6 to 11 atoms): 26 to 44 s each on 4 vCPUs (AMD EPYC).", "ωB97X-D3(BJ) relaxations of a neutral species, with its vibrations, and its single points in four functionals and with spin–orbit coupling, and its ions at that structure, its Hartree–Fock orbitals and its dipole in small fields, in PySCF (11 atoms): 2,225 s on 8 vCPUs (AMD EPYC).", "CCSD(T) in a quadruple-zeta basis, in PySCF, 6 runs (11 atoms): 466 to 2,510 s each on 16 vCPUs (AMD EPYC, Intel Xeon).", "search over the ions' shapes, conformers and spins, with the learned potential OrbMol-v2, 3 runs (5 to 11 atoms): 25 to 88 s each on 4 vCPUs (AMD EPYC).", "ωB97X-D3(BJ) relaxations of a cation, with its vibrations, and its single points in four functionals and with spin–orbit coupling, in PySCF (11 atoms): 674 s on 8 vCPUs (Intel Xeon).", "ωB97X-D3(BJ) relaxations of an anion, with its vibrations, and its single points in four functionals and with spin–orbit coupling, in PySCF (11 atoms): 2,092 s on 8 vCPUs (AMD EPYC).", "ωB97X-D3(BJ) relaxations of a neutral species, with its vibrations, and its single points in four functionals and with spin–orbit coupling, and its ions at that structure, its Hartree–Fock orbitals and its dipole in small fields, in PySCF, 2 runs (5 to 6 atoms): 64 to 1,374 s each on 4 vCPUs (AMD EPYC).", "CCSD(T) in a quadruple-zeta basis, in PySCF, 6 runs (6 atoms): 239 to 714 s each on 8 vCPUs (AMD EPYC, Intel Xeon).", "ωB97X-D3(BJ) relaxations of a cation, with its vibrations, and its single points in four functionals and with spin–orbit coupling, in PySCF, 2 runs (5 to 6 atoms): 71 to 938 s each on 4 vCPUs (AMD EPYC).", "ωB97X-D3(BJ) relaxations of an anion, with its vibrations, and its single points in four functionals and with spin–orbit coupling, in PySCF, 2 runs (5 to 6 atoms): 70 to 1,161 s each on 4 vCPUs (AMD EPYC).", "CCSD(T) in a quadruple-zeta basis, in PySCF, 3 runs (5 atoms): 11 to 30 s each on 4 vCPUs (AMD EPYC)."]}